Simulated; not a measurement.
{"formula": "LaMnCoC2", "space_group": "I-4m2", "property": "magnetic moments under pressure", "method": {"name": "r²SCAN, from cells of slightly less and more volume with the shape and atoms relaxed, at 0 K", "program": "dft", "known_error": "In our tests of r²SCAN on three strongly magnetic metals, the net moment's fall with pressure was within 12% of the measured one in two of them, but three times too small in YFe₂, and in 29 crystals whose d ln m/d ln V was 1 or more, another meta-GGA found no magnetic order in half, and typically differed by a factor of two in the rest."}, "notes": ["The remaining notes are on the crystal's structure and ground state.", "r²SCAN puts the magnetic metals Cr, Fe and Co too low in energy beside many of their compounds, so one that has been made can seem unstable, most of all where that element is among its competing phases.", "r²SCAN can give a metal moments that are too large, or that the real one lacks, and can choose the wrong order."], "caution": "Some of these results are doubtful; see the notes after them.", "structure": {"cell": {"a": 3.419, "c": 10.74}, "sites": [["La", "2a", 0, 0, 0], ["Mn", "2c", 0, 0.5, 0.25], ["Co", "2d", 0, 0.5, 0.75], ["C", "4e", 0, 0, 0.3406]], "relaxed_in": "r²SCAN", "starting_structure": "a guess, made by putting other elements into a known structure and scaling its cell"}, "values": {"log_moment_slope_with_log_volume": 2.53, "hydrostatic_bulk_modulus_GPa": 153}, "ground_state": {"method": "r²SCAN", "program": "dft", "energy_above_hull_meV_per_atom": 127, "magnetic_order": "antiferromagnetic"}, "notes_on_the_results": {"notes": ["With 2% less and more volume (steps of 0.02 in ln V), and the shape and atoms relaxed, in the same magnetic order, the pressure changes by +3.24 and −2.89 GPa, which is a bulk modulus of 153 GPa. Each 1% of volume changes a by 0.33% and c by 0.34%.", "The integral of the spin density's size, which is 0.56 μB per atom, changes by −4.87% when squeezed and by +5.27% when stretched, so d ln m/d ln V is 2.53.", "Its elastic constants didn't settle whether the structure is mechanically stable, and these results are for it with its symmetry kept.", "The remaining notes are on the crystal's structure and ground state.", "The crystal's relaxation moved far from the starting structure."]}, "run_times": {"this_property": ["r²SCAN relaxation in a fixed cell, 7 runs (10 atoms, 726 k-points, spin-polarised): from 19 s (2 steps) to 28 s (4 steps) on 16 vCPUs (AMD EPYC), summing to 2.6 min."]}}